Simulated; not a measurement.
{"formula": "La2Co3NiSi4", "space_group": "P-4m2", "property": "relaxed structure and formation energy", "method": {"name": "r²SCAN", "program": "dft", "known_error": "On magnetic metals in our tests, it missed measured formation enthalpies by 0.08 eV per atom and volumes by 2% on average. Its competing phases and elements may have used any of our builds. Put on one zero, their energies agreed within 0.13 meV per atom in nine of ten, but about one magnetic run in fifty ended in another state."}, "notes": ["A learned potential took the relaxation's first steps, and DFT finished it. No distortion of lower symmetry was looked for, except any that an order of spins or orbitals brings, so the crystal may be unstable against one.", "The hull is built from a list of measured and predicted phases of these elements, in the same method. Most of those were relaxed by a learned potential and then loosely by DFT, which in a few left the potential's cell as it was.", "In our tests the cohesive energies of 22 transition metals missed by 0.4 eV per atom on average, and a compound carries its elements' errors in proportion.", "The states at the Fermi level are averaged over about 0.1 eV.", "A label such as Co1 counts that element's sites, in the structure's order.", "Our list of phases has no other structure of this formula, so none was compared.", "r²SCAN puts the magnetic metals Cr, Fe and Co too low in energy beside many of their compounds, so one that has been made can seem unstable, most of all where that element is among its competing phases. In our tests, the formation energies of CoSb, Co₂P, Zr₂Co, HfCo₂, FeGe, FeSi and Cr₃Si lay about 0.1 to 0.2 eV per atom above measured ones, but those of Pt's alloys with Cr or Fe (CrPt₃, FePt, FePt₃ and Fe₃Pt) lay about as far below.", "r²SCAN can give a metal moments that are too large, or that the real one lacks, and can choose the wrong order."], "caution": "Some of these results are doubtful; see the notes after them.", "values": {"formation_energy_eV_per_atom": -0.686, "energy_above_hull_meV_per_atom": 5, "cohesive_energy_eV_per_atom": 5.22, "band_gap_eV": 0.0, "states_at_fermi_level_per_eV_per_atom": 0.57, "unenhanced_sommerfeld_coefficient_mJ_per_K2_per_mol_of_atoms": 1.35, "density_g_per_cm3": 6.39, "volume_Å3_per_atom": 16.26, "magnetic_order": "antiferromagnetic", "kind_of_order_is_decided_in_this_method": false, "net_moment_μB_per_formula_unit": 0.0, "dimensions_of_bonding": 3, "is_polar": false, "nearest_neighbours_Å": {"Co–Si": 2.3, "Ni–Si": 2.31, "La–Si": 3.17}, "neighbours": {"La": "8 Si (4 at 3.17 and 4 at 3.18 Å), 6 Co (4 at 3.19 and 2 at 3.21 Å) and 2 Ni at 3.21 Å [2 more Si at 3.56 to 3.62 Å]", "Co1 and Co2": "4 Si at 2.30 Å, 4 Co at 2.86 Å and 4 La at 3.19 Å", "Co3": "4 Si at 2.31 Å, 4 Ni at 2.86 Å and 4 La at 3.21 Å", "Ni": "4 Si at 2.31 Å, 4 Co at 2.86 Å and 4 La at 3.21 Å", "Si1": "2 Co at 2.31 Å, 2 Ni at 2.31 Å, 1 Si at 2.75 Å and 4 La at 3.17 Å [1 more La at 3.62 Å]", "Si2": "4 Co at 2.30 Å, 1 Si at 2.75 Å and 4 La at 3.18 Å [1 more La at 3.56 Å]"}, "lowest_mixture_of_other_formulas": [{"formula": "LaCo2Si2", "space_group": "I4/mmm", "share_of_atoms": 0.5, "formation_energy_eV_per_atom": -0.653, "structure_is_from": "the Materials Project"}, {"formula": "LaCoNiSi2", "space_group": "I-4m2", "share_of_atoms": 0.5, "formation_energy_eV_per_atom": -0.729, "structure_is_from": "our own calculations"}], "energy_above_that_mixture_meV_per_atom": 5}, "structure": {"cell": {"a": 4.045, "c": 9.936}, "sites": [["La", "2g", 0, 0.5, 0.2487], ["Co", "1a", 0, 0, 0], ["Co", "1b", 0.5, 0.5, 0], ["Co", "1c", 0.5, 0.5, 0.5], ["Ni", "1d", 0, 0, 0.5], ["Si", "2g", 0, 0.5, 0.6132], ["Si", "2g", 0, 0.5, 0.8901]], "relaxed_in": "r²SCAN", "before_relaxation": {"source": "a guess, made by putting other elements into another crystal's structure, and relaxing or resizing it with learned potentials", "space_group": "P-4m2", "cell": {"a": 4.008, "c": 10.078}, "sites": [["La", "2g", 0, 0.5, 0.2485], ["Co", "1a", 0, 0, 0], ["Co", "1b", 0.5, 0.5, 0], ["Co", "1c", 0.5, 0.5, 0.5], ["Ni", "1d", 0, 0, 0.5], ["Si", "2g", 0, 0.5, 0.6117], ["Si", "2g", 0, 0.5, 0.8927]]}}, "notes_on_the_results": {"notes": ["The formation energy is relative to double hcp La, ferromagnetic fcc Co (lower in r²SCAN than its usual form), ferromagnetic fcc Ni and diamond Si.", "The relaxed crystal is itself among the listed phases, one built by analogy with a form of Nd₂FeCo₃Si₄.", "The magnetic order is undecided, since the lowest states are too close to rank with confidence.", "In its magnetic order, a distortion strains the crystal by up to 0.7%, which is averaged out in the structure that is given."]}, "run_times": {"relaxation_and_ground_state": ["The learned potential PET-OMat, first guess at the structure, which DFT may not use (10 atoms): 6 s on 4 vCPUs (Intel Xeon).", "r²SCAN single point, 10 runs (10 atoms): from 11 s (196 k-points, light settings) to 30 s (196 k-points, spin-polarised, light settings) on 4 vCPUs (AMD EPYC), summing to 3.6 min.", "r²SCAN single point, 19 runs (spin-polarised): from 14 s (20 atoms, 108 k-points, light settings) to 46 s (20 atoms, 288 k-points) on 16 vCPUs (AMD EPYC), summing to 7.6 min.", "r²SCAN relaxation, 5 runs (spin-polarised): from 29 s (10 atoms, 256 k-points, 7 steps) to 47 s (20 atoms, 147 k-points, 5 steps) on 16 vCPUs (AMD EPYC), summing to 3.1 min.", "r²SCAN single point with band energies (20 atoms, 288 k-points, bands at 143 k-points, spin-polarised): 93 s on 16 vCPUs (AMD EPYC).", "Together these used 3.5 vCPU-hours."]}}